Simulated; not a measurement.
{"series": "SiCl3OCH(CH3)2* → SiCl2OCH(CH3)2* + Cl*, on the clean faces of conductors", "what_changes": "the face", "about": "These values are gathered from the members' own records, and the series may have further members that aren't given here. A pair of members is compared in the methods that have both. The methods disagree on it if two put it in opposite orders, each by more than any stated margin, and it's otherwise too close to tell if one is within that margin. Signs are counted likewise. A percentage is null where the mean size is within the margin. Agreement between methods doesn't show that they're right.", "quantities": [{"quantity": "the reaction's energy, in eV", "methods_and_checks": ["Plane-wave PAW DFT. rev-vdW-DF2 made the structures and vibrations, from starts that learned potentials proposed, and r²SCAN+rVV10, optB88-vdW and RPBE are single points on those structures. optB88-vdW is close kin to rev-vdW-DF2, so their agreement shows little, and RPBE has no dispersion, so it binds large fragments too weakly. A star marks what is adsorbed. Each fragment is alone in its cell on a clean face, where a film that grows is crowded and rough. Energies are electronic, with no zero-point energy unless they say so. Against 9 binding energies of H, O and small molecules on Ru, Rh and Ir, derived from measurements, the mean absolute error was 0.33 eV (29% of the mean size) in rev-vdW-DF2, 0.49 (43%) in r²SCAN+rVV10, 0.33 (29%) in optB88-vdW and 0.29 (25%) in RPBE. In rev-vdW-DF2, all of them were too strong. RPBE's error is mostly that of NH₃ and two alkanes, which it binds too weakly or not at all. In rev-vdW-DF2, 7 differences between them of over 0.2 eV (0.61 on average) were 25% off, and 100% had the right sign. So rev-vdW-DF2 missed our pass mark (0.2 eV and 25%, with differences under 50% off and 85% right in sign). Trends between faces are barely tested. No measured case had a halogen, a precursor or a large ligand, or was on Mo or a compound."], "members": [{"member": "C49-TiSi₂(021)", "note": "SiCl3OCH(CH3)2* is taken as it lands from the gas, with no full bond from its Si to the slab. A form with one may be much lower, and may be the one in which it lands on another face.", "rev-vdW-DF2": -1.17, "r²SCAN+rVV10": -1.26, "optB88-vdW": -1.09, "RPBE": -0.43}, {"member": "C54-TiSi₂(111)", "note": "SiCl3OCH(CH3)2* is taken as it lands from the gas, with no full bond from its Si to the slab. A form with one may be much lower, and may be the one in which it lands on another face.", "rev-vdW-DF2": -0.77, "r²SCAN+rVV10": -0.66, "optB88-vdW": -0.66, "RPBE": -0.28}, {"member": "C54-TiSi₂(131)", "note": "SiCl3OCH(CH3)2* is taken as it lands from the gas, with no full bond from its Si to the slab. A form with one may be much lower, and may be the one in which it lands on another face.", "rev-vdW-DF2": -2.39, "r²SCAN+rVV10": -2.24, "optB88-vdW": -2.36, "RPBE": -2.27}, {"member": "Ti₅Si₃(0001)", "note": "SiCl3OCH(CH3)2* has no spin in r²SCAN+rVV10, which would make the slab a stronger magnet. Its energy includes rev-vdW-DF2's change with spin less the clean slab's, of -0.01 eV. SiCl3OCH(CH3)2* had the program's warning on its electronic state: unconfirmed state. SiCl2OCH(CH3)2* has no spin in r²SCAN+rVV10, which would make the slab a stronger magnet. Its energy includes rev-vdW-DF2's change with spin less the clean slab's, of -0.01 eV. SiCl2OCH(CH3)2* had the program's warning on its electronic state: unconfirmed state. Cl* has no spin in r²SCAN+rVV10, which would make the slab a stronger magnet. Its energy includes rev-vdW-DF2's change with spin less the clean slab's, of -0.03 eV. Cl* had the program's warning on its electronic state: unconfirmed state.", "rev-vdW-DF2": -2.31, "r²SCAN+rVV10": -2.49, "optB88-vdW": -2.25, "RPBE": -2.13}], "agreement": {"margin": 0.05, "all methods but RPBE": {"on_each_member's_sign": {"agree": 4, "disagree": 0}, "on_each_pair's_order": {"agree": 5, "disagree": 1}}, "all methods": {"on_each_member's_sign": {"agree": 4, "disagree": 0}, "on_each_pair's_order": {"agree": 5, "disagree": 1}}, "r²SCAN+rVV10 against rev-vdW-DF2": {"on_each_member's_sign": {"agree": 4, "disagree": 0}, "on_each_pair's_order": {"agree": 5, "disagree": 1}, "mean_difference": -0.0025, "mean_absolute_difference_as_percent_of_the_mean_size": 8.0, "mean_absolute_difference_in_changes_between_members_as_percent_of_their_mean_size": 19.8}, "optB88-vdW against rev-vdW-DF2": {"on_each_member's_sign": {"agree": 4, "disagree": 0}, "on_each_pair's_order": {"agree": 6, "disagree": 0}, "mean_difference": 0.07, "mean_absolute_difference_as_percent_of_the_mean_size": 4.2, "mean_absolute_difference_in_changes_between_members_as_percent_of_their_mean_size": 4.3}, "RPBE against rev-vdW-DF2": {"on_each_member's_sign": {"agree": 4, "disagree": 0}, "on_each_pair's_order": {"agree": 6, "disagree": 0}, "mean_difference": 0.383, "mean_absolute_difference_as_percent_of_the_mean_size": 23.0, "mean_absolute_difference_in_changes_between_members_as_percent_of_their_mean_size": 36.2}}}, {"quantity": "the barrier, as the rise from the reactants to the highest of them, the top and the products, in eV", "methods_and_checks": ["Plane-wave PAW DFT. rev-vdW-DF2 made the structures and vibrations, from starts that learned potentials proposed, and r²SCAN+rVV10, optB88-vdW and RPBE are single points on those structures. optB88-vdW is close kin to rev-vdW-DF2, so their agreement shows little, and RPBE has no dispersion, so it binds large fragments too weakly. A star marks what is adsorbed. Each fragment is alone in its cell on a clean face, where a film that grows is crowded and rough. Energies are electronic, with no zero-point energy unless they say so. Against 15 barriers of small molecules on Ru, Rh, Ir and NiAl, derived from measurements (three are those of functionals that match molecular beams, one of them RPBE), the mean absolute error was 0.41 eV (46% of the mean size) in rev-vdW-DF2, 0.50 (55%) in r²SCAN+rVV10, 0.35 (39%) in optB88-vdW and 0.16 (18%) in RPBE. On average rev-vdW-DF2 put the 7 from the gas 0.56 eV (77%) too low, the 5 splittings on the surface 0.29 eV (31%) too low and the 3 recombinations 0.28 eV (22%) too high. In rev-vdW-DF2, 29 differences between them of over 0.2 eV (0.87 on average) were 58% off, and 86% had the right sign. So rev-vdW-DF2 missed our pass mark (0.2 eV and 25%, with differences under 50% off and 85% right in sign). RPBE met it. Trends between faces are barely tested. No measured case had a halogen, a precursor or a large ligand, or was on Mo or a silicide."], "members": [{"member": "C49-TiSi₂(021)", "note": "The saddle's mode hardly changes the reacting Si–Cl distance, so it's mainly another motion, such as a turn, a slide or an approach to the slab. SiCl3OCH(CH3)2* is taken as it lands from the gas, with no full bond from its Si to the slab. A form with one may be much lower, and may be the one in which it lands on another face.", "rev-vdW-DF2": 0.62, "r²SCAN+rVV10": 0.73, "optB88-vdW": 0.66, "RPBE": 1.12}, {"member": "C54-TiSi₂(111)", "note": "SiCl3OCH(CH3)2* is taken as it lands from the gas, with no full bond from its Si to the slab. A form with one may be much lower, and may be the one in which it lands on another face.", "rev-vdW-DF2": 0.7, "r²SCAN+rVV10": 0.83, "optB88-vdW": 0.75, "RPBE": 0.97}, {"member": "C54-TiSi₂(131)", "note": "SiCl3OCH(CH3)2* is taken as it lands from the gas, with no full bond from its Si to the slab. A form with one may be much lower, and may be the one in which it lands on another face.", "rev-vdW-DF2": 0.11, "r²SCAN+rVV10": 0.21, "optB88-vdW": 0.13, "RPBE": 0.21}, {"member": "Ti₅Si₃(0001)", "note": "The Si–Cl distance is already 2.96 Å in the minimum before this saddle, which is past what counts as a bond. Further bonds part past its top. SiCl3OCH(CH3)2* has no spin in r²SCAN+rVV10, which would make the slab a stronger magnet. Its energy includes rev-vdW-DF2's change with spin less the clean slab's, of -0.01 eV. SiCl3OCH(CH3)2* had the program's warning on its electronic state: unconfirmed state. SiCl2OCH(CH3)2* has no spin in r²SCAN+rVV10, which would make the slab a stronger magnet. Its energy includes rev-vdW-DF2's change with spin less the clean slab's, of -0.01 eV. SiCl2OCH(CH3)2* had the program's warning on its electronic state: unconfirmed state. Cl* has no spin in r²SCAN+rVV10, which would make the slab a stronger magnet. Its energy includes rev-vdW-DF2's change with spin less the clean slab's, of -0.03 eV. Cl* had the program's warning on its electronic state: unconfirmed state. The top has no spin in r²SCAN+rVV10, which would make the slab a stronger magnet. Its energy includes rev-vdW-DF2's change with spin less the clean slab's, of -0.02 eV. The top had the program's warning on its electronic state: unconfirmed state.", "rev-vdW-DF2": 0.0, "r²SCAN+rVV10": 0.07, "optB88-vdW": 0.0, "RPBE": 0.0}], "agreement": {"margin": 0.05, "all methods but RPBE": {"on_each_member's_sign": {"agree": 3, "disagree": 0, "too_close_to_tell": 1}, "on_each_pair's_order": {"agree": 6, "disagree": 0}}, "all methods": {"on_each_member's_sign": {"agree": 3, "disagree": 0, "too_close_to_tell": 1}, "on_each_pair's_order": {"agree": 5, "disagree": 1}}, "r²SCAN+rVV10 against rev-vdW-DF2": {"on_each_member's_sign": {"agree": 3, "disagree": 0, "too_close_to_tell": 1}, "on_each_pair's_order": {"agree": 6, "disagree": 0}, "mean_difference": 0.102, "mean_absolute_difference_as_percent_of_the_mean_size": 28.7, "mean_absolute_difference_in_changes_between_members_as_percent_of_their_mean_size": 7.3}, "optB88-vdW against rev-vdW-DF2": {"on_each_member's_sign": {"agree": 3, "disagree": 0, "too_close_to_tell": 1}, "on_each_pair's_order": {"agree": 6, "disagree": 0}, "mean_difference": 0.0275, "mean_absolute_difference_as_percent_of_the_mean_size": 7.7, "mean_absolute_difference_in_changes_between_members_as_percent_of_their_mean_size": 6.5}, "RPBE against rev-vdW-DF2": {"on_each_member's_sign": {"agree": 3, "disagree": 0, "too_close_to_tell": 1}, "on_each_pair's_order": {"agree": 5, "disagree": 1}, "mean_difference": 0.218, "mean_absolute_difference_as_percent_of_the_mean_size": 60.8, "mean_absolute_difference_in_changes_between_members_as_percent_of_their_mean_size": 64.0}}}]}